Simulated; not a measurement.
{"formula": "Gd3Ni2Rh2Si4", "space_group": "Immm", "property": "relaxed structure and formation energy", "method": {"name": "r²SCAN", "program": "dft", "known_error": "On alloys and other crystals with few anions or none in our tests, it missed measured formation enthalpies by 0.05 eV per atom and volumes by 1.5% on average. Its competing phases and elements may have used any of our builds. Put on one zero, their energies agreed within 0.13 meV per atom in nine of ten, but about one magnetic run in fifty ended in another state."}, "notes": ["A learned potential took the relaxation's first steps, and DFT finished it. No distortion of lower symmetry was looked for, except any that an order of spins or orbitals brings, so the crystal may be unstable against one.", "The hull is built from a list of measured and predicted phases of these elements, in the same method. Most of those were relaxed by a learned potential and then loosely by DFT, which in a few left the potential's cell as it was.", "In our tests the cohesive energies of 22 transition metals missed by 0.4 eV per atom on average, and a compound carries its elements' errors in proportion.", "The states at the Fermi level are averaged over about 0.1 eV.", "A label such as Gd1 counts that element's sites, in the structure's order.", "Our list of phases has no other structure of this formula, so none was compared.", "r²SCAN can choose the wrong magnetic order in a metal."], "structure": {"cell": {"a": 4.05, "b": 4.044, "c": 23.465}, "sites": [["Gd", "2a", 0, 0, 0], ["Gd", "4j", 0.5, 0, 0.144], ["Ni", "4j", 0.5, 0, 0.4027], ["Rh", "4i", 0, 0, 0.2493], ["Si", "4i", 0, 0, 0.4489], ["Si", "4j", 0.5, 0, 0.3052]], "relaxed_in": "r²SCAN", "before_relaxation": {"source": "a guess, made by putting other elements into another crystal's structure, and relaxing or resizing it with learned potentials", "space_group": "Immm", "cell": {"a": 4.033, "b": 4.038, "c": 23.605}, "sites": [["Gd", "2a", 0, 0, 0], ["Gd", "4j", 0.5, 0, 0.1439], ["Ni", "4j", 0.5, 0, 0.4025], ["Rh", "4i", 0, 0, 0.2492], ["Si", "4i", 0, 0, 0.4493], ["Si", "4j", 0.5, 0, 0.3057]]}}, "values": {"formation_energy_eV_per_atom": -0.976, "energy_above_hull_meV_per_atom": 0, "cohesive_energy_eV_per_atom": 5.6, "band_gap_eV": 0.0, "states_at_fermi_level_per_eV_per_atom": 0.45, "unenhanced_sommerfeld_coefficient_mJ_per_K2_per_mol_of_atoms": 1.06, "density_g_per_cm3": 7.84, "volume_Å3_per_atom": 17.47, "magnetic_order": "antiferromagnetic", "kind_of_order_is_decided_in_this_method": true, "net_moment_μB_per_formula_unit": 0.0, "dimensions_of_bonding": 3, "is_polar": false, "nearest_neighbours_Å": {"Ni–Si": 2.29, "Rh–Si": 2.39, "Gd–Si": 2.97, "Gd–Ni": 3.05}, "neighbours": {"Gd1": "4 Ni at 3.05 Å and 8 Si at 3.10 Å", "Gd2": "6 Si (2 at 2.97 and 4 at 3.10 Å), 4 Ni at 3.06 Å and 4 Rh (2 at 3.19 and 2 at 3.22 Å)", "Ni": "3 Si (1 at 2.29 and 2 at 2.30 Å) and 6 Gd (2 at 3.05 and 4 at 3.06 Å)", "Rh": "4 Si (2 at 2.39 and 2 at 2.41 Å), 4 Rh at 2.86 Å and 4 Gd (2 at 3.19 and 2 at 3.22 Å)", "Si1": "2 Ni at 2.30 Å, 1 Si at 2.40 Å and 6 Gd (2 at 2.97 and 4 at 3.10 Å)", "Si2": "1 Ni at 2.29 Å, 4 Rh (2 at 2.39 and 2 at 2.41 Å) and 4 Gd at 3.10 Å"}, "shortest_distances_of_other_pairs_Å": {"Gd–Gd": 3.94}, "lowest_mixture_of_other_formulas": [{"formula": "GdNiSi", "space_group": "I4_1md", "share_of_atoms": 0.545, "formation_energy_eV_per_atom": -0.777, "structure_is_by_analogy": true}, {"formula": "GdRh2Si2", "space_group": "I4/mmm", "share_of_atoms": 0.455, "formation_energy_eV_per_atom": -1.169, "structure_is_from": "the Materials Project"}], "energy_above_that_mixture_meV_per_atom": -20}, "notes_on_the_results": {"notes": ["The formation energy is relative to ferromagnetic hcp Gd, ferromagnetic fcc Ni, fcc Rh and diamond Si.", "The relaxed crystal is itself among the listed phases, one built by analogy with a form of Nd₃Ni₂Rh₂Si₄."]}, "run_times": {"relaxation_and_ground_state": ["The learned potential PET-OMat, first guess at the structure, which DFT may not use (11 atoms): 8 s on 4 vCPUs (AMD EPYC).", "r²SCAN single point, 4 runs (11 atoms, spin-polarised): from 31 s to 52 s (both of those: 200 k-points, light settings) on 4 vCPUs (Intel Xeon), summing to 2.6 min.", "r²SCAN single point, 12 runs (spin-polarised): from 21 s (22 atoms, 100 k-points, light settings) to 1.7 min (22 atoms, 288 k-points) on 16 vCPUs (Intel Xeon), summing to 8.0 min.", "r²SCAN relaxation, 2 runs (spin-polarised): 19 s (11 atoms, 200 k-points, 5 steps) and 2.9 min (22 atoms, 288 k-points, 4 steps) on 16 vCPUs (Intel Xeon).", "r²SCAN single point with band energies (22 atoms, 288 k-points, bands at 180 k-points, spin-polarised): 2.1 min on 16 vCPUs (Intel Xeon).", "Together these used 3.7 vCPU-hours."]}}